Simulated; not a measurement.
{"formula": "LaAgGa3", "space_group": "I4mm", "property": "Bader charges", "method": {"name": "r²SCAN, with Bader's analysis of the density", "program": "our DFT code", "known_error": "In our tests on over 100 crystals, our DFT code's and VASP's mean charges of an element differed by 0.01 e in the median, and by about 0.3 e at most, in perchlorates, where our DFT code's match a calculation with all the electrons."}, "notes": ["Sites are numbered by element in the order of the structure's list, and are given only where an element's atoms differ by 0.05 e or more.", "A Bader charge is not an oxidation state: in a salt it's usually smaller, and in an alloy it also counts how the atoms share the space.", "Our own script averages the atoms' charges, and gives any maximum of the density on a bond between two like atoms of a non-metal or metalloid to those atoms.", "Electrons between the atoms, as in an electride, count as an atom's unless the density has a maximum there."], "values": {"mean_charges_e": {"La": 1.5, "Ag": -0.81, "Ga": -0.23}, "charges_of_unlike_sites_e": {"Ga1": -0.4, "Ga2": -0.15}, "mean_basin_volumes_Å3": {"La": 23.3, "Ag": 22.5, "Ga": 19.2}}, "structure": {"cell": {"a": 4.367, "c": 10.843}, "sites": [["La", "2a", 0, 0, 0], ["Ag", "2a", 0, 0, 0.3637], ["Ga", "2a", 0, 0, 0.5974], ["Ga", "4b", 0, 0.5, 0.2367]], "relaxed_in": "r²SCAN", "starting_structure": "a calculated one from the Alexandria database"}, "ground_state": {"method": "r²SCAN", "program": "our DFT code", "energy_above_hull_meV_per_atom": 33, "magnetic_order": "none"}, "notes_on_the_results": {"notes": ["The remaining notes are on the crystal's structure and ground state.", "The crystal lies 33 meV per atom above another structure of this formula, one built by analogy with a form of SmAgGa₃, in space group I-4m2."]}, "run_times": {"this_property": ["Our DFT code, r²SCAN single point with Bader charges (5 atoms, 864 k-points): 28 s on 4 vCPUs (Intel Xeon)."]}}